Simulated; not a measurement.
{"formula": "InP", "crystal": "InP", "space_group": "F-43m", "property": "how much a point defect lowers the lattice thermal conductivity", "of": {"defect": "Nb on In's site", "site": "4a (0, 0, 0)", "charge": 0, "unpaired_electrons": 2, "guest's_distance_from_that_site_in_r²SCAN_Å": 0.0, "masses_amu": {"Nb": 92.9, "In": 114.8}, "1e20_per_cm3_as_percent_of_the_atoms": 0.26}, "series": ["Defects on In's site in InP, at a charge of 0, as scatterers of heat", "Nb on In's site in InP, at each charge, as a scatterer of heat", "Nb on In's site in different crystals, at a charge of 0, as a scatterer of heat"], "method": {"programs": "VASP 6.6.1 for the forces, phono3py 4.13 for three-phonon scattering and the Boltzmann equation, FourPhonon 1.3 for four-phonon scattering, and our own scripts for the sum over the three lowest branches, isotope scattering (by Tamura's formula), relaxations, force constants and T-matrix", "steps": ["The defect's spin and starting structure were taken from a separate search of ours in VASP, among several structures. By that search's energies in r²SCAN+rVV10, set against HSE06's band edges, this is its stable charge for Fermi levels from 0.66 to 1.42 eV above the valence-band top, in a gap of 1.42 eV.", "It was relaxed in r²SCAN in supercells of 64 and 216 sites, and from r²SCAN's structure in HSE06 and in PBEsol in 64, each at that method's own lattice constants, with its spin held. Since one k-point can distort a defect in the small supercell, r²SCAN relaxed it there with 4 symmetric ones, and the force that one alone then leaves was taken out of the other two methods' relaxations. Its distances and stretching constants are given for the large supercell in r²SCAN, and for the small one in the other two. ", "In each of those, force constants were calculated for the guest and its first neighbours, and for any far-moved or spin-bearing atoms and their neighbours, by moves of ±0.02 Å, with symmetry used for equivalent atoms. In r²SCAN's small supercell that was done for the nearest 17 atoms, out to about the second neighbours, and every method takes the outer ones' part from there. HSE06 and PBEsol take the change from the small supercell to the large one from r²SCAN. Further out, to about 12 Å, the change in the force constants comes from the defect's strain and the pure crystal's third-order constants.", "Each phonon's rate of scattering is the T-matrix's, which holds to all orders for one defect in an endless crystal (after Mingo and others, 2010). It's averaged over the defect's orientations, multiplied by the concentration, and added to the phonon's other rates. A rate that is given for a frequency is a weighted mean over the phonons within about 12% of it, each scaled to it as the fourth power (or within about 20% and as the square, for the pure crystal's). So near a sharp resonance it can be far from the rate at that very frequency. Mass and bonds interfere, so their separate parts don't add up to the whole. A resonance here is a frequency at which one scattering channel's phase shift rises through an odd multiple of π/2, where that channel scatters as strongly as it can. It may be sharp or very broad, and is counted only if the shift goes on by at least 0.1π before it falls back. The shifts are found with the crystal's spectrum smoothed over about 0.2% of its highest frequency, so a resonance that needs a sharper feature of that spectrum, such as a flat band's edge, isn't counted. In 200 tests on coarser grids of frequencies and wavevectors, 96% gave the same result within 3%. In the others the lowest resonance moved by up to 60%, or was found on only one grid.", "The pure crystal was relaxed in each method, at 0 K and with no thermal expansion. HSE06's was relaxed in r²SCAN with the hybrid's change in the forces and stress added, as found in a supercell of 64 atoms.", "Its harmonic force constants come from moving each atom by ±0.02 Å, in r²SCAN in a supercell of 216 atoms. HSE06's and PBEsol's are those, plus the method's own difference from r²SCAN in 64 atoms. Each supercell has one k-point, away from Γ, and a cutoff of 420 eV. The host's In has its d shell in the PAW core. The dipoles' long-range part has VASP's Born charges in PBEsol, and the electronic permittivity in r²SCAN from our DFT code. It's multiplied by 1.01 in HSE06 and 0.87 in PBEsol, as fitted to their distant force constants.", "Its third- and fourth-order constants were fitted to the forces in small, randomly shaken supercells, in r²SCAN and in PBEsol. HSE06 has no fit of its own. It takes r²SCAN's, with the third order multiplied by 1.04, the ratio of the two methods' cubic forces in one shaken supercell.", "The conductivity is the lattice's alone, with three-phonon, four-phonon and natural isotope scattering, and is a mean over directions unless one is named. Relaxation times were summed over a mesh of 29,791 wavevectors, except in the three lowest branches, which our own script summed over 6,000 distinct ones that crowd towards Γ. There the three- and four-phonon rates are interpolated, with the three-phonon ones near Γ calculated on meshes two and four times as fine. For longer waves than were calculated, both are taken to fall as the square of the frequency. What the full solution of the Boltzmann equation adds to the relaxation times' result was taken from a mesh of 9,261 wavevectors, and the tunnelling between branches was added."], "known_error": "This method missed our pass mark against measurements at 300 K. For 11 impurities that give few free carriers, r²SCAN's added thermal resistivity is typically off by a factor of 1.6, either way, where the mark was 1.5. The worst three are off by 2.5 to 3, and the conductivity itself typically by 22%. Of 21 pairs of their samples that differ clearly, 15 are in the right order. A twelfth impurity gave no result. The change in the force constants is cut off beyond the nearest atoms, in every method alike. Against r²SCAN's own forces for a frozen sound wave, on ten dopants, that put the bonds' part of the scattering off by about 10% in the middle of the acoustic band, and by a typical factor of 1.5 (2.7 at worst) at the lowest frequencies tested, either way. Against published calculations of 12 defects, r²SCAN's added resistivity is within 40% for nine. For three shallow dopants it's about two to four times smaller than theirs, which we haven't explained."}, "results": {"r²SCAN": {"mean_conductivity_at_300_K_W_per_m_K": {"pure": 63.4, "1e17 per cm³": 63.4, "1e18 per cm³": 62.9, "1e19 per cm³": 58.7, "1e20 per cm³": 39.8, "1e21 per cm³": 18.5}, "defects_per_cm3_that_lower_it_by": {"a tenth": 1.4e+19, "half": 2.1e+20}, "with_1e20_defects_per_cm3": {"fall_at_300_K_percent": 37, "added_thermal_resistivity_at_300_K_m_K_per_kW": 9.3, "conductivity_at_300_K_with_part_of_the_scattering_W_per_m_K": {"the change of mass alone": 56.3, "the change of the bonds alone": 43.6}, "other_conductivities_W_per_m_K": {"at 200 K": {"pure": 114, "with_defects": 58.4}, "at 400 K": {"pure": 41.8, "with_defects": 29.8}, "at 600 K": {"pure": 23.1, "with_defects": 18.9}, "with boundaries that limit free paths to 20 nm, at 300 K": {"pure": 5.05, "with_defects": 4.3}, "with boundaries that limit free paths to 100 nm, at 300 K": {"pure": 14.2, "with_defects": 10.5}, "with boundaries that limit free paths to 1000 nm, at 300 K": {"pure": 36.9, "with_defects": 23.7}}, "below_which_half_of_the_heat_is_carried_by_relaxation_times_at_300_K": {"frequency_THz": {"pure": 1.5}, "free_path_nm": {"pure": 620}}, "mean_scattering_rates_of_phonons_at_300_K_per_ns": {"0.5 THz": {"by_the_defects": 0.017, "by_their_mass_alone": 0.0019, "by_their_bonds_alone": 0.014, "in_the_pure_crystal": 1.2}, "1 THz": {"by_the_defects": 0.41, "by_their_mass_alone": 0.041, "by_their_bonds_alone": 0.34, "in_the_pure_crystal": 5.0}, "1.5 THz": {"by_the_defects": 4.1, "by_their_mass_alone": 0.42, "by_their_bonds_alone": 3.4, "in_the_pure_crystal": 5.9}, "2 THz": {"by_the_defects": 23, "by_their_mass_alone": 3.4, "by_their_bonds_alone": 20, "in_the_pure_crystal": 20}}}, "the_guest's_neighbours": [{"to": "4 P", "distance_Å": 2.48, "stretching_constant_eV_per_Å2": 7.3}], "In's_neighbours_in_the_pure_crystal": [{"to": "4 P", "distance_Å": 2.58, "stretching_constant_eV_per_Å2": 5.6}], "principal_stiffnesses_against_moving_that_atom_alone_eV_per_Å2": {"Nb": [13.4, 13.4, 13.4], "In in the pure crystal": [9.1, 9.1, 9.1]}}, "HSE06": {"mean_conductivity_at_300_K_W_per_m_K": {"pure": 70.2, "1e17 per cm³": 70.1, "1e18 per cm³": 69.6, "1e19 per cm³": 65.0, "1e20 per cm³": 44.0, "1e21 per cm³": 19.7}, "defects_per_cm3_that_lower_it_by": {"a tenth": 1.4e+19, "half": 2.1e+20}, "with_1e20_defects_per_cm3": {"fall_at_300_K_percent": 37, "added_thermal_resistivity_at_300_K_m_K_per_kW": 8.5, "conductivity_at_300_K_with_part_of_the_scattering_W_per_m_K": {"the change of mass alone": 62.3, "the change of the bonds alone": 48.7}, "other_conductivities_W_per_m_K": {"at 200 K": {"pure": 124, "with_defects": 63.9}, "at 400 K": {"pure": 46.4, "with_defects": 33.0}, "at 600 K": {"pure": 26.5, "with_defects": 21.5}, "with boundaries that limit free paths to 20 nm, at 300 K": {"pure": 5.17, "with_defects": 4.51}, "with boundaries that limit free paths to 100 nm, at 300 K": {"pure": 14.8, "with_defects": 11.3}, "with boundaries that limit free paths to 1000 nm, at 300 K": {"pure": 39.8, "with_defects": 26.0}}, "below_which_half_of_the_heat_is_carried_by_relaxation_times_at_300_K": {"frequency_THz": {"pure": 1.6}, "free_path_nm": {"pure": 690}}, "mean_scattering_rates_of_phonons_at_300_K_per_ns": {"0.5 THz": {"by_the_defects": 0.017, "by_their_mass_alone": 0.0017, "by_their_bonds_alone": 0.015, "in_the_pure_crystal": 1.1}, "1 THz": {"by_the_defects": 0.39, "by_their_mass_alone": 0.035, "by_their_bonds_alone": 0.33, "in_the_pure_crystal": 4.9}, "1.5 THz": {"by_the_defects": 3.1, "by_their_mass_alone": 0.32, "by_their_bonds_alone": 2.5, "in_the_pure_crystal": 4.6}, "2 THz": {"by_the_defects": 17, "by_their_mass_alone": 2.6, "by_their_bonds_alone": 14, "in_the_pure_crystal": 17}}}, "lowest_resonance": "none up to 3.5 THz, below which over 90% of the pure crystal's heat is carried", "the_guest's_neighbours": [{"to": "4 P", "distance_Å": 2.48, "stretching_constant_eV_per_Å2": 7.4}], "In's_neighbours_in_the_pure_crystal": [{"to": "4 P", "distance_Å": 2.56, "stretching_constant_eV_per_Å2": 5.8}], "principal_stiffnesses_against_moving_that_atom_alone_eV_per_Å2": {"Nb": [13.3, 13.3, 13.3], "In in the pure crystal": [9.4, 9.4, 9.4]}}, "PBEsol": {"mean_conductivity_at_300_K_W_per_m_K": {"pure": 52.4, "1e17 per cm³": 52.4, "1e18 per cm³": 51.9, "1e19 per cm³": 47.6, "1e20 per cm³": 31.0, "1e21 per cm³": 15.2}, "defects_per_cm3_that_lower_it_by": {"a tenth": 1.1e+19, "half": 1.8e+20}, "with_1e20_defects_per_cm3": {"fall_at_300_K_percent": 41, "added_thermal_resistivity_at_300_K_m_K_per_kW": 13, "conductivity_at_300_K_with_part_of_the_scattering_W_per_m_K": {"the change of mass alone": 47.0, "the change of the bonds alone": 33.2}, "other_conductivities_W_per_m_K": {"at 200 K": {"pure": 97.6, "with_defects": 45.8}, "at 400 K": {"pure": 34.2, "with_defects": 23.3}, "at 600 K": {"pure": 18.5, "with_defects": 14.8}, "with boundaries that limit free paths to 20 nm, at 300 K": {"pure": 4.65, "with_defects": 3.9}, "with boundaries that limit free paths to 100 nm, at 300 K": {"pure": 12.4, "with_defects": 8.82}, "with boundaries that limit free paths to 1000 nm, at 300 K": {"pure": 30.6, "with_defects": 18.5}}, "below_which_half_of_the_heat_is_carried_by_relaxation_times_at_300_K": {"frequency_THz": {"pure": 1.4}, "free_path_nm": {"pure": 630}}, "mean_scattering_rates_of_phonons_at_300_K_per_ns": {"0.5 THz": {"by_the_defects": 0.027, "by_their_mass_alone": 0.0022, "by_their_bonds_alone": 0.024, "in_the_pure_crystal": 1.5}, "1 THz": {"by_the_defects": 0.83, "by_their_mass_alone": 0.051, "by_their_bonds_alone": 0.73, "in_the_pure_crystal": 4.5}, "1.5 THz": {"by_the_defects": 13, "by_their_mass_alone": 0.64, "by_their_bonds_alone": 12, "in_the_pure_crystal": 9.6}, "2 THz": {"by_the_defects": 39, "by_their_mass_alone": 4.5, "by_their_bonds_alone": 33, "in_the_pure_crystal": 27}}}, "lowest_resonance": "none up to 2.9 THz, below which over 90% of the pure crystal's heat is carried", "the_guest's_neighbours": [{"to": "4 P", "distance_Å": 2.44, "stretching_constant_eV_per_Å2": 7.9}], "In's_neighbours_in_the_pure_crystal": [{"to": "4 P", "distance_Å": 2.57, "stretching_constant_eV_per_Å2": 5.6}], "principal_stiffnesses_against_moving_that_atom_alone_eV_per_Å2": {"Nb": [14.1, 14.1, 14.1], "In in the pure crystal": [8.9, 8.9, 8.9]}}}, "structure": {"host": {"cell_in_Å": {"r²SCAN": {"a": 5.947}, "HSE06": {"a": 5.922}, "PBEsol": {"a": 5.932}}, "sites_in_r²SCAN": [["In", "4a", 0.0, 0.0, 0.0], ["P", "4c", 0.25, 0.25, 0.25]], "starting_structure": "a measured one from the Crystallography Open Database"}, "the_guest's_place_in_r²SCAN_as_fractions_of_the_cell": [0.0, 0.0, 0.0], "nearby_atoms_in_r²SCAN_in_Å_from_the_guest_with_x_along_a_and_y_in_the_plane_of_a_and_b": [["Nb", 0.0, 0.0, 0.0], ["P", 1.43, 1.43, 1.43], ["P", -1.43, 1.43, -1.43], ["P", 1.43, -1.43, -1.43], ["P", -1.43, -1.43, 1.43], ["In", 2.96, 2.96, 0.01], ["In", -0.01, 2.96, -2.96], ["In", 2.96, -0.01, -2.96], ["In", -2.96, -2.96, 0.01], ["In", -2.96, 0.0, -2.96], ["In", 2.96, 0.0, 2.96], ["In", 0.0, -2.96, 2.96], ["In", 2.96, -2.96, 0.0], ["In", 0.0, -2.96, -2.96], ["In", -2.96, 2.96, 0.0], ["In", -2.96, 0.0, 2.96], ["In", 0.0, 2.96, 2.96]]}, "notes": {"on all the methods": ["These values are for this defect alone, spread at random, with no clusters or precipitates. The higher concentrations may be far more than the crystal can dissolve.", "Scattering by the defect's spin, or by its hopping between equivalent distortions, is left out.", "Spin–orbit coupling is left out.", "In r²SCAN, the added resistivity at 1e20 per cm³ changes by 1.3% without the finest mesh of wavevectors, by relaxation times, and by 4.1% if the second neighbours' own force constants come from the strain alone.", "In the small supercell, one k-point leaves a force of up to 0.11 eV/Å in r²SCAN on the structure that was relaxed with several. So the defect feels its periodic images strongly there, and the other methods' differences from r²SCAN are less sure.", "The pure crystal's own force constants and scattering rates were calculated once beforehand, in 161 core-hours, which the runs below leave out."]}, "run_times": ["r²SCAN relaxation in VASP, 2 runs (64 to 216 atoms): 817 to 2,362 s each on 32 vCPUs (AMD EPYC).", "r²SCAN relaxation in VASP (64 atoms): 90 s on 16 vCPUs (Intel Xeon).", "r²SCAN force constants in VASP (64 atoms): 746 s on 16 vCPUs (AMD EPYC).", "the change in the force constants, and the supercell's stability, 4 runs: 2 to 3 s each on 4 vCPUs (AMD EPYC).", "r²SCAN force constants in VASP, 2 runs (216 atoms): 2,577 to 4,343 s each on 32 vCPUs (AMD EPYC).", "the T-matrix, and the Boltzmann equation in phono3py, 3 runs: 275 to 326 s each on 16 vCPUs (Intel Xeon).", "the scattering's phase shifts, for any resonances, 3 runs: 82 to 117 s each on 16 vCPUs (Intel Xeon).", "HSE06 relaxation in VASP (64 atoms): 1,013 s on 32 vCPUs (AMD EPYC).", "HSE06 single point, with the orbitals' phases, in VASP (64 atoms): 378 s on 32 vCPUs (AMD EPYC).", "HSE06 force constants in VASP (64 atoms): 2,450 s on 32 vCPUs (AMD EPYC).", "PBEsol relaxation in VASP (64 atoms): 246 s on 16 vCPUs (AMD EPYC).", "PBEsol force constants in VASP (64 atoms): 395 s on 16 vCPUs (AMD EPYC)."]}